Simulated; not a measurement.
{"formula": "V3O3(PO4)2", "space_group": "P2_1/c", "property": "refractive index and optical absorption", "method": {"name": "r²SCAN+U by independent particles, moved to HSE06's gap, without excitons, local fields, phonons or spin–orbit coupling", "program": "dft", "known_error": "We have no test on magnets, and in our tests on 54 other crystals with direct gaps over 1.2 eV, it missed the refractive index measured below the gap by 3% on average."}, "notes": ["HSE06 can hold up moments and open a false gap in a compound that is really a metal, as many with one d electron or a mixed valence are.", "The onsets share the error of HSE06's gap. In our tests on seven magnetic oxides of Ti or V, HSE06's gap was 0.9 to 2.2 eV wider than the measured one.", "Coordinates of k are in the reciprocal axes of the conventional cell.", "The remaining notes are on the crystal's structure and ground state.", "r²SCAN+U can choose the wrong magnetic order, or give one to a crystal that really has none.", "A U can give moments to a compound with one d electron that really has none, as it does the metal SrVO₃, and VO₂, whose ions really pair."], "caution": "Some of these results are doubtful; see the notes after them.", "structure": {"cell": {"a": 11.947, "b": 6.722, "c": 9.965, "beta": 91.72}, "sites": [["V", "4e", 0.1688, 0.1922, 0.2291], ["V", "4e", 0.2493, 0.6711, 0.1331], ["V", "4e", 0.3287, 0.2033, 0.022], ["P", "4e", 0.0844, 0.7113, 0.8772], ["P", "4e", 0.4128, 0.713, 0.3892], ["O", "4e", 0.04, 0.2269, 0.1251], ["O", "4e", 0.088, 0.0024, 0.3306], ["O", "4e", 0.1239, 0.7285, 0.0261], ["O", "4e", 0.1541, 0.6509, 0.2907], ["O", "4e", 0.2475, 0.2444, 0.3791], ["O", "4e", 0.2497, 0.1025, 0.6324], ["O", "4e", 0.2532, 0.0275, 0.1289], ["O", "4e", 0.3397, 0.6544, 0.9753], ["O", "4e", 0.3737, 0.7331, 0.2401], ["O", "4e", 0.4072, 0.0045, 0.9277], ["O", "4e", 0.4652, 0.2124, 0.6013]], "relaxed_in": "r²SCAN+U (U = 1 eV on V)", "starting_structure": "a calculated one from the Alexandria database"}, "values": {"refractive_index_at_long_wavelengths": 2.0, "electronic_permittivity": 4.02, "refractive_index_at_589_nm": 2.11, "refractive_index_at_589_nm_by_polarisation": {"along b": 2.01, "at 35° from a": 2.05, "at 36° from c": 2.25}, "birefringence_at_long_wavelengths": 0.187, "birefringence_at_589_nm": 0.236, "abbe_number": null, "onset_of_direct_absorption_at_1_per_μm_eV": 2.49, "onset_above_band_gap_eV": 0.12, "onset_of_direct_absorption_at_10_per_μm_eV": 3.91, "direct_absorption_at_589_nm_per_μm": 0, "efficiency_of_an_ideal_solar_cell_0.5_μm_thick_by_direct_absorption_percent": 11.9}, "ground_state": {"method": "r²SCAN+U", "program": "dft", "energy_above_hull_meV_per_atom": 39, "magnetic_order": "ferromagnetic", "kind_of_order_is_decided_in_this_method": false}, "notes_on_the_results": {"notes": ["Every transition is moved up by 1.57 eV, which makes the least direct gap 2.38 eV, as in HSE06. That is also its band gap.", "The transition across r²SCAN+U's least direct gap, at the zone-boundary point k = (0.5, 0, 0), is forbidden or nearly so: its Kane energy 2|p|²/m is under 0.01 eV. The first transition at that point whose mean Kane energy is 1 eV or more lies 2.24 eV higher.", "Some polarisation reaches 1 per μm at 2.47 eV, and at 2.56 eV all of them do, a spread of 0.09 eV. The first polarisation lies at 25° from a and the last along b, 90° apart.", "Up to 9 eV, the mean ε₂, smoothed by 0.1 eV, has peaks of 0.54 at 2.7 eV, 0.58 at 3.2 eV and 3.8 at 5.7 eV.", "The mean index rises by 0.1631 from 656 to 486 nm, for an Abbe number of 6.8, which doesn't count, since the crystal absorbs at or near those wavelengths.", "Sunlight (AM1.5G) offers 7.8 mA/cm² above the band gap of 2.38 eV, of which a film 500 nm thick on a mirror, with no reflection at its front, absorbs 6.2. With only the radiative loss of a perfect absorber with that gap, a film's efficiency would be 11.9%. That is as uncertain as the absorption near the edge.", "The shift exceeds the gap that it corrects, so the strength of the absorption near the edge is uncertain. Where that absorption is strong, the index is uncertain too, even at long wavelengths. In a magnet one shift for all transitions is crude, and those within an ion's own shell, which colour many such crystals, are missing.", "The remaining notes are on the crystal's structure and ground state.", "The magnetic order is undecided, since the lowest states are too close to rank with confidence.", "The gap depends on the order: in r²SCAN+U and on the same k-points, another state, with opposed spins and no net moment, has a gap that is 0.06 eV wider."]}, "run_times": {"this_property": ["HSE06 single point with band energies (64 atoms, 8 k-points, bands at 4 k-points, spin-polarised): 1.8 min on 32 vCPUs (AMD EPYC).", "r²SCAN+U single point with independent-particle optics (64 atoms, 48 k-points, 12-point k-mesh for the optics, 473 bands, k·p interpolation between the k-points, spin-polarised): 5.8 min on 16 vCPUs (Intel Xeon).", "r²SCAN+U single point with independent-particle optics (64 atoms, 48 k-points, 1 k-point for the optics, 140 empty bands, spin-polarised): 8.6 min on 16 vCPUs (Intel Xeon).", "Together these used 4.8 vCPU-hours."]}}